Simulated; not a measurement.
{"reaction": "MoO(NH2)4 → MoO(NH2)3 + NH2", "what": "Loss of NH2 from tetraamidooxomolybdenum as a radical, in the gas", "ligands": {"NH2": "amido"}, "about": "Each species is calculated as one uncharged molecule in vacuum, in its lowest form found, whatever its form in a real solid, liquid or vapour. Molecules are chosen to fill series, and some have never been made.", "series": ["Loss of X from Mo(O)X4 as a radical, in the gas"], "method": {"program": "The DFT code, in Gaussian basis sets, with all electrons and scalar relativity (X2C).", "structures": "Shapes, conformers and spins were searched with the learned potential OrbMol-v2. The lowest few of each spin were then relaxed in PBE0-D3(BJ), which also gave the harmonic vibrations. That used x2c-TZVPPall on C and H, and the energies' basis on other atoms.", "energies": "Single points on those structures, each with a search for lower electronic states, in x2c-TZVPPall (quadruple zeta from K on) with added diffuse functions, and with no counterpoise correction. Open shells are unrestricted, and so is a singlet where that lowers it. Each species has the spin that is lowest in ωB97M-V, which is the main method. ωB97M(2) is a double hybrid. Its second-order term can fail badly for a partly filled d shell, above all in the first row.", "CCSD(T)": "On restricted Hartree–Fock orbitals, in x2c-TZVPPall, plus MP2's change on going to x2c-QZVPPall with added diffuse functions. Hf to Hg instead have cc-pwCVTZ-PP and cc-pwCVQZ-PP, with core potentials. The valence is correlated, with any shells just under it, and the rest is frozen. It isn't extrapolated to a complete basis.", "thermal_terms": "An ideal gas at 1 bar, of rigid rotors with PBE0-D3(BJ)'s unscaled harmonic vibrations. The entropy of modes under about 100 cm⁻¹ is damped by Grimme's formula. Only one conformer counts, so entropies and free energies of floppy molecules are rough. All the methods share these terms, and the spin–orbit shift.", "charges_and_bond_orders": "Intrinsic charges and spin populations come from the DFT code's own form of intrinsic atomic orbitals, and bond orders are Wiberg–Mayer indices in similar orbitals.", "spin_orbit_coupling": "Its shift is that of self-consistent two-component PBE0, in a triple-zeta basis with spin–orbit core potentials on heavy atoms. A light degenerate radical has its first-order lowering instead, and a free F, Cl or Br atom has its hydride's shift plus that lowering (an atom's from the DFT code's built-in PBE atom)."}, "check_against_measurements": "This reaction counts as unchecked, as the check had too few cases like it. On 30 measured transition metals' bond enthalpies (nearly all to F, Cl or methyl, and none of them to Zr or Hf), ωB97M-V is off by a mean of 18 kJ/mol (4.8%), and passes the marks that were set beforehand.", "check_of_the_search": "Of 139 random reactions that were searched again, with 2.5 times the effort and other random starts, 0 of 263 species and 2 of 32 saddles came out over 4 kJ/mol lower. The largest fall in a barrier was 41 kJ/mol (13%). The reaction enthalpies moved by a mean of 0.1 kJ/mol (0.04%). That leaves out 1 whose repeat hadn't ended.", "products_less_reactants": {"enthalpy_at_298_K_kJ_per_mol": {"ωB97M-V": 197.4, "PBE0-D3(BJ)": 201.7, "r²SCAN-D4": 216.6, "ωB97M(2)": 223.9, "CCSD(T)": 219.2}, "agreement": "The 5 values agree on its sign. They span 26 kJ/mol, or 13% of ωB97M-V's.", "its_parts_kJ_per_mol": {"ωB97M-V electronic energy": 213.7, "spin–orbit shift": -0.1, "PBE0-D3(BJ) zero-point energy": -22.0, "heating to 298 K": 5.9}, "PBE0-D3(BJ)_entropy_at_298_K_J_per_mol_K": 186, "ωB97M-V_Gibbs_energy_at_1_bar_kJ_per_mol": {"298 K": 142, "500 K": 104, "700 K": 67}, "D3(BJ)_dispersion's_part_of_PBE0's_value_kJ_per_mol": 9.2}, "the_broken_bond_in_PBE0-D3(BJ)": {"ligand": "NH2", "distances_Å": {"Mo–N": 1.981}, "bond_order": 0.84, "relaxed_force_constant_N_per_m": 266, "ligand's_intrinsic_charge_e": -0.36, "ligand's_Bader_charge_e": -0.5, "electronic_energy_to_part_the_unrelaxed_fragments_kJ_per_mol": 348, "their_relaxation_afterwards_kJ_per_mol": {"the rest": -124, "the ligand": -6}}, "ceilings_on_the_rate": {"method": "A rough ceiling, as no path was searched: the equilibrium constant, times the rate at which the two products would rejoin if every collision of hard spheres 5 Å across did so, and at most kT/h. A barrier to rejoining, a change of spin or the need to line up makes the real rate lower, perhaps by powers of ten. It's the forward rate alone, in the high-pressure limit, so a small molecule at a reactor's pressure can be far slower, and a surface far faster. The rates aren't checked against measurements, and an error of 10 kJ/mol changes one 8-fold at 300 °C. The methods share their entropies, whose error can be tenfold too, and isn't in the spread.", "200 °C": {"log10_of_the_rate_per_s": {"ωB97M-V": -2.1, "PBE0-D3(BJ)": -2.5, "r²SCAN-D4": -4.2, "ωB97M(2)": -5.0, "CCSD(T)": -4.5}, "spread_across_methods_in_powers_of_ten": 2.9, "in_ωB97M-V": {"set_by": "the products' parting", "ΔH_kJ_per_mol": 197, "log10_of_the_prefactor_of_exp(−ΔH/RT)_per_s": 19.7}}, "300 °C": {"log10_of_the_rate_per_s": {"ωB97M-V": 1.7, "PBE0-D3(BJ)": 1.3, "r²SCAN-D4": 0.0, "ωB97M(2)": -0.7, "CCSD(T)": -0.3}, "spread_across_methods_in_powers_of_ten": 2.4, "in_ωB97M-V": {"set_by": "the products' parting", "ΔH_kJ_per_mol": 196, "log10_of_the_prefactor_of_exp(−ΔH/RT)_per_s": 19.6}}, "400 °C": {"log10_of_the_rate_per_s": {"ωB97M-V": 4.3, "PBE0-D3(BJ)": 4.0, "r²SCAN-D4": 2.8, "ωB97M(2)": 2.3, "CCSD(T)": 2.6}, "spread_across_methods_in_powers_of_ten": 2.1, "in_ωB97M-V": {"set_by": "the products' parting", "ΔH_kJ_per_mol": 195, "log10_of_the_prefactor_of_exp(−ΔH/RT)_per_s": 19.5}}}, "species": [{"species": "MoO(NH2)4", "name": "tetraamidooxomolybdenum", "formula": "H8MoN4O", "spin": "singlet", "starts_relaxed": {"by the learned potential": 32, "by DFT, until clearly higher": 3}, "in_PBE0-D3(BJ)": {"bonds_to_the_centre": [{"ligand": "O", "count": 1, "distances_Å": {"Mo–O": 1.672}, "bond_order": 1.85, "relaxed_force_constant_N_per_m": 824, "ligand's_intrinsic_charge_e": -0.54}, {"ligand": "NH2", "count": 2, "distances_Å": {"Mo–N": 1.98}, "bond_order": 0.84, "relaxed_force_constant_N_per_m": 268, "ligand's_intrinsic_charge_e": -0.36}, {"ligand": "NH2", "count": 2, "distances_Å": {"Mo–N": 1.961}, "bond_order": 0.99, "relaxed_force_constant_N_per_m": 327, "ligand's_intrinsic_charge_e": -0.23}], "angles_degrees": {"N–Mo–N": [85, 86, 122, 162], "N–Mo–O": [99, 119]}, "centre's_charge_e": {"intrinsic": 1.73, "Bader": 2.63}, "dipole_moment_D": 1.8, "highest_filled_level_eV": -6.72, "orbital_gap_eV": 4.36, "zero_point_energy_kJ_per_mol": 279.2, "entropy_at_298_K_J_per_mol_K": 388, "strongest_harmonic_infrared_bands_[cm⁻¹,km/mol]": [[321, 316], [626, 220], [680, 320], [1036, 186], [1528, 162]], "atoms_Å": "Mo 0.000 0.000 0.000; O 0.623 0.878 -1.280; N -1.866 -0.655 -0.098; H -2.119 -1.481 -0.615; H -2.655 -0.063 0.097; N -0.731 1.477 1.063; H -1.205 1.406 1.951; H -0.659 2.438 0.764; N 0.508 -1.802 -0.584; H 0.333 -2.668 -0.097; H 1.004 -1.965 -1.448; N 1.146 -0.360 1.576; H 1.302 0.328 2.293; H 1.838 -1.090 1.581"}}, {"species": "MoO(NH2)3", "name": "triamidooxomolybdenum", "formula": "H6MoN3O", "spin": "doublet", "⟨S²⟩_in_ωB97M-V": 0.753, "starts_relaxed": {"by the learned potential": 32, "by DFT, until clearly higher": 1}, "in_PBE0-D3(BJ)": {"bonds_to_the_centre": [{"ligand": "O", "count": 1, "distances_Å": {"Mo–O": 1.679}, "bond_order": 1.84, "relaxed_force_constant_N_per_m": 802, "ligand's_intrinsic_charge_e": -0.6}, {"ligand": "NH2", "count": 3, "distances_Å": {"Mo–N": 1.943}, "bond_order": 0.97, "relaxed_force_constant_N_per_m": 348, "ligand's_intrinsic_charge_e": -0.32}], "angles_degrees": {"N–Mo–N": [94, 109, 113], "N–Mo–O": [112, 113, 114]}, "centre's_charge_e": {"intrinsic": 1.55, "Bader": 2.33}, "centre's_intrinsic_spin_population": 0.92, "dipole_moment_D": 2.64, "highest_filled_level_eV": -5.65, "orbital_gap_eV": 3.91, "zero_point_energy_kJ_per_mol": 206.8, "entropy_at_298_K_J_per_mol_K": 379, "strongest_harmonic_infrared_bands_[cm⁻¹,km/mol]": [[457, 135], [471, 158], [701, 113], [721, 124], [1011, 227]], "atoms_Å": "Mo 0.000 0.000 0.000; O 0.870 1.141 0.871; N -1.394 0.794 -1.096; H -1.517 0.612 -2.082; H -2.007 1.534 -0.789; N -0.618 -1.511 1.054; H -1.045 -2.355 0.702; H -0.556 -1.535 2.061; N 0.996 -0.667 -1.532; H 0.991 -0.186 -2.422; H 1.856 -1.188 -1.429"}}, {"species": "NH2", "name": "aminyl radical", "formula": "H2N", "smiles": "[NH2]", "spin": "doublet", "⟨S²⟩_in_ωB97M-V": 0.753}], "run_times": ["search over shapes, conformers and spins, with the learned potential OrbMol-v2, 3 runs (3 to 14 atoms): 13 to 125 s each on 4 vCPUs (AMD EPYC).", "PBE0-D3(BJ) relaxations and vibrations, in the DFT code (14 atoms): 208 s on 8 vCPUs (AMD EPYC).", "single points in four functionals, with PBE0's charges and bond orders, in the DFT code (14 atoms): 69 s on 8 vCPUs (AMD EPYC).", "PBE0-D3(BJ) relaxations and vibrations, in the DFT code, 2 runs (3 to 11 atoms): 11 to 224 s each on 4 vCPUs (AMD EPYC).", "single points in four functionals, with PBE0's charges and bond orders, in the DFT code, 2 runs (3 to 11 atoms): 13 to 104 s each on 4 vCPUs (AMD EPYC).", "PBE0 single points without and with spin–orbit coupling, in the DFT code, 3 runs (3 to 14 atoms): 6 to 93 s each on 4 vCPUs (AMD EPYC).", "CCSD(T) in a triple-zeta basis, and MP2 in a quadruple-zeta one, in the DFT code, 2 runs (11 to 14 atoms): 135 to 324 s each on 16 vCPUs (AMD EPYC).", "CCSD(T) in a triple-zeta basis, and MP2 in a quadruple-zeta one, in the DFT code (3 atoms): 6 s on 4 vCPUs (AMD EPYC).", "PBE0-D3(BJ) single points of the two unrelaxed fragments, in the DFT code (11 atoms): 24 s on 4 vCPUs (AMD EPYC)."]}